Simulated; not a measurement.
{"formula": "YScZn", "space_group": "I4mm", "property": "relaxed structure and formation energy", "method": {"name": "r²SCAN", "program": "dft", "known_error": "On alloys and other crystals with few anions or none in our tests, it missed measured formation enthalpies by 0.05 eV per atom and volumes by 1.5% on average. Its competing phases and elements may have used any of our builds. Put on one zero, their energies agreed within 0.13 meV per atom in nine of ten, but about one magnetic run in fifty ended in another state."}, "notes": ["A learned potential took the relaxation's first steps, and DFT finished it. No distortion of lower symmetry was looked for, except any that an order of spins or orbitals brings, so the crystal may be unstable against one.", "The hull is built from a list of measured and predicted phases of these elements, in the same method. Most of those were relaxed by a learned potential and then loosely by DFT, which in a few left the potential's cell as it was.", "In our tests the cohesive energies of 22 transition metals missed by 0.4 eV per atom on average, and a compound carries its elements' errors in proportion.", "The states at the Fermi level are averaged over about 0.1 eV.", "The formation energy is relative to hcp Y (ferromagnetic in r²SCAN, unlike the real metal; the moments lower that metal by about 40 meV per Y atom), hcp Sc (ferromagnetic in r²SCAN, unlike the real metal; the moments lower that metal by about 40 meV per Sc atom) and hcp Zn."], "caution": "Some of these results are doubtful; see the notes after them.", "values": {"formation_energy_eV_per_atom": -0.227, "energy_above_hull_meV_per_atom": 57, "cohesive_energy_eV_per_atom": 3.43, "band_gap_eV": 0.0, "states_at_fermi_level_per_eV_per_atom": 0.83, "unenhanced_sommerfeld_coefficient_mJ_per_K2_per_mol_of_atoms": 1.96, "density_g_per_cm3": 4.7, "volume_Å3_per_atom": 23.47, "magnetic_order": "antiferromagnetic", "kind_of_order_is_decided_in_this_method": true, "net_moment_μB_per_formula_unit": 0.0, "dimensions_of_bonding": 3, "is_polar": true, "nearest_neighbours_Å": {"Sc–Zn": 2.87, "Y–Zn": 3.11}, "neighbours": {"Y": "4 Zn at 3.11 Å, 5 Sc (1 at 3.43 and 4 at 3.49 Å) and 4 Y at 3.45 Å", "Sc": "4 Zn at 2.87 Å, 5 Y (1 at 3.43 and 4 at 3.49 Å) and 4 Sc at 3.45 Å", "Zn": "4 Sc at 2.87 Å and 4 Y at 3.11 Å"}, "shortest_distances_of_other_pairs_Å": {"Zn–Zn": 3.45}, "lowest_mixture_of_other_formulas": [{"formula": "Sc2Zn", "space_group": "Pnma", "share_of_atoms": 0.5, "formation_energy_eV_per_atom": -0.295, "structure_is_from": "OQMD"}, {"formula": "Y2Zn", "space_group": "Pnma", "share_of_atoms": 0.5, "formation_energy_eV_per_atom": -0.273, "structure_is_from": "OQMD"}], "energy_above_that_mixture_meV_per_atom": 57}, "structure": {"cell": {"a": 3.447, "c": 11.848}, "sites": [["Y", "2a", 0, 0, 0], ["Sc", "2a", 0, 0, 0.2897], ["Zn", "2a", 0, 0, 0.6623]], "relaxed_in": "r²SCAN", "before_relaxation": {"source": "a calculated one from the Alexandria database", "space_group": "I4mm", "cell": {"a": 3.445, "c": 11.914}, "sites": [["Y", "2a", 0, 0, 0], ["Sc", "2a", 0, 0, 0.2899], ["Zn", "2a", 0, 0, 0.6626]]}}, "notes_on_the_results": {"notes": ["Another structure of this formula, one from OQMD in space group Pnma, lies 53 meV per atom below the crystal. That structure has a formation energy of −0.280 eV per atom and 23.0 Å³ per atom, and is listed with 12 atoms in its primitive cell. On its own mesh of k-points, that structure's gap is zero in r²SCAN.", "DFT often gives a metal weak moments that the real one lacks, so this one's may not be real."]}, "run_times": {"relaxation_and_ground_state": ["The learned potential PET-MAD, first guess at the structure, which DFT may not use (3 atoms): 10 s on 4 vCPUs (AMD EPYC).", "r²SCAN single point, 10 runs: from 6 s (3 atoms, 147 k-points, spin-polarised) to 25 s (6 atoms, 400 k-points, spin-polarised, light settings) on 4 vCPUs (Intel Xeon), summing to 2.6 min.", "r²SCAN single point, 5 runs (spin-polarised): from 7 s (6 atoms, 400 k-points, light settings) to 81 s (6 atoms, 1,600 k-points) on 16 vCPUs, summing to 2.0 min.", "r²SCAN relaxation (3 atoms, 512 k-points, spin-polarised, 4 steps): 25 s on 4 vCPUs (Intel Xeon).", "r²SCAN relaxation, 6 runs (spin-polarised): from 11 s (12 atoms, 144 k-points, 5 steps) to 71 s (12 atoms, 800 k-points, 2 steps) on 16 vCPUs, summing to 2.8 min.", "r²SCAN single point with band energies (6 atoms, 1,600 k-points, bands at 424 k-points, spin-polarised): 32 s on 16 vCPUs (AMD EPYC).", "Together these used 99 vCPU-minutes."]}}